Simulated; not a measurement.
{"property": "binding energies and charge levels of a defect pair", "host": "wurtzite AlN", "formula": "AlN", "space_group": "P6_3mc", "defect": "O on a site of N next to Sc on a site of Al", "symbol": "O_N–Sc_Al", "method": "The defects' values and the gaps are calculated by DFT, and not measured. The main ones are the hybrid HSE06's, with PBE0's and r²SCAN's beside them where those were obtained. The program is the DFT code, a plane-wave PAW code, at 420 eV, with one mean-value k-point in each supercell. In every functional the cell is held at r²SCAN's lattice, and the host's sites and the distances between them are r²SCAN's. At each charge r²SCAN relaxed many starts in the small cell (sites, bonds made or broken, spins and random moves), and the best of those in the main cell. HSE06 then relaxed the best few at the charges that might be stable, with further starts where a carrier might settle on one atom. PBE0, whose gap is wider, relaxed HSE06's lowest states again. Charged cells have Kumagai and Oba's correction (Phys. Rev. B 89, 195205), by our own code, with the static permittivity. Band edges are the perfect crystal's in the same functional, a hybrid's from a coarse mesh plus r²SCAN's change to a fine one, and they aren't shifted to the measured gap. As a check of the size, r²SCAN's lowest structures were relaxed again in the large cell. There is no spin–orbit coupling, dispersion term or vibrational energy. Each run's spin is collinear and fixed. Open shells with no net spin were tried only on dangling bonds in a covalent crystal, or where some moments had turned over by themselves. Holes on separate anions were mostly tried only with parallel spins, so their net spin is undecided.", "known_error": "Against 60 measured levels of pairs, most of them in Si and none a deep one in an oxide, this method's HSE06 missed by 0.09 eV on average and by at most 0.42, so close levels or spins may be in the wrong order, and 14 of the 60 came out metastable or at or beyond a band's edge. Against 18 measured binding energies HSE06 missed by 0.21 eV on average and by at most 0.74, nearly always binding too strongly. Other functionals' values weren't checked against measurements. Levels in wide-gap oxides and nitrides are probably less sure, since they move with the share of exact exchange. The large cell moved about 95% of r²SCAN's levels and bindings by 0.09 eV or less, though it tends to move a layered host's further. Searching 61 defects again, with three times the random moves, found a lower state in HSE06 for 5 of them, by 0.2 to 0.5 eV, and at 7 of 183 stable charges.", "definitions": "The two parts are nearest neighbours of their kinds of site, and an interstitial lies beside its partner or on an atom beside it. A binding energy is the separate parts' energy less the pair's, so it's positive where they attract. At a fixed charge the parts share it in the cheapest way that their counted states allow, which may leave a hole (h⁺) or an electron (e⁻) to the crystal. At a given Fermi level each has its own stable charge, and electrons come and go at that level. A neutral defect is the lowest of its neutral state and its charged ones with their carriers given to the crystal, at the band's edge or self-trapped. Each charge has the lowest sites, shape and spin that were found for it, so a level may join states on unlike sites. Levels are thermodynamic. Stable charges, structures and unlabelled values are HSE06's. A level at or just beyond an edge is of a localised state, and may lie inside the real gap, above all where HSE06's is too narrow. Another functional's values are for the same charges, from its own valence band, and may lie outside its own gap. They're left out where no such state was obtained in it, or its lowest isn't counted. A state isn't counted if a carrier has over 30% of its weight spread on the far half of the atoms, so shallow, hydrogen-like levels are missing, and such a donor or acceptor shows as charged across the gap. Nor is one in which the host breaks down at an extreme charge, by joining its anions with more holes than the parts bring or by further atoms leaving their sites, though most that have a milder charge's shape do count, as do most pairs with v_O at +2. Such states weren't searched in full. A state's energy is its cell's less the perfect cell's, with its electrons exchanged at the valence band's top and no reservoir for its atoms. Its nearest atoms are in Å from its middle. An atom's moment is the spin in its share of the cell, which can be a neighbour's dangling bond's. A small v is a vacancy.", "notes_with_values_in_HSE06_unless_they_name_another_method": [], "band_gap_eV": {"HSE06": 5.6, "PBE0": 6.32, "r2SCAN": 4.88}, "binding_energies": {"at_fixed_charge": [{"reaction": "O_N(+1) + Sc_Al(0) → O_N–Sc_Al(+1)", "binding_eV": {"HSE06": 0.34, "PBE0": 0.34, "r2SCAN": 0.35, "r2SCAN_in_the_large_cell": 0.34}}, {"reaction": "O_N(0) + Sc_Al(0) → O_N–Sc_Al(0)", "binding_eV": {"HSE06": 0.84, "PBE0": 0.84, "r2SCAN": 0.84, "r2SCAN_in_the_large_cell": 0.84}}, {"reaction": "O_N(-1) + Sc_Al(0) → O_N–Sc_Al(-1)", "binding_eV": {"HSE06": 0.66, "PBE0": 0.66, "r2SCAN": 0.65, "r2SCAN_in_the_large_cell": 0.66}}], "by_fermi_level_in_HSE06": [{"fermi_level": "the valence band's top", "reaction": "O_N(+1) + Sc_Al(0) → O_N–Sc_Al(+1)", "binding_eV": {"HSE06": 0.34}}, {"fermi_level": "mid-gap", "reaction": "O_N(+1) + Sc_Al(0) → O_N–Sc_Al(+1)", "binding_eV": {"HSE06": 0.34}}, {"fermi_level": "the conduction band's bottom", "reaction": "O_N(-1) + Sc_Al(0) → O_N–Sc_Al(-1)", "binding_eV": {"HSE06": 0.66}}], "between_neutral_defects_in_HSE06": {"binding_eV": {"HSE06": 0.84}, "with_their_carriers_in_the_crystal": []}, "further_apart_in_r2SCAN": {"charge": 1, "about": "Some pairings beyond nearest neighbours, on the nearest pair's kinds of site, each relaxed once at its spin, with no search. A negative energy means that it's bound more strongly.", "pairings": [{"sites_apart_Å": 3.08, "energy_above_the_nearest_pair_eV": {"r2SCAN": 0.49}}, {"sites_apart_Å": 3.64, "energy_above_the_nearest_pair_eV": {"r2SCAN": 0.35}}, {"sites_apart_Å": 3.64, "energy_above_the_nearest_pair_eV": {"r2SCAN": 0.37}}, {"sites_apart_Å": 4.37, "energy_above_the_nearest_pair_eV": {"r2SCAN": 0.33}}]}}, "stable_charges_in_HSE06": [1, 0, -1], "charge_transition_levels": [{"transition": "(+1/0)", "above_valence_band_eV": {"HSE06": 4.81, "PBE0": 5.19, "r2SCAN": 4.2, "r2SCAN_in_the_large_cell": 4.2}, "below_conduction_band_in_HSE06_eV": 0.79}, {"transition": "(0/-1)", "above_valence_band_eV": {"HSE06": 5.15, "PBE0": 5.53, "r2SCAN": 4.71, "r2SCAN_in_the_large_cell": 4.71}, "below_conduction_band_in_HSE06_eV": 0.44}], "parts_alone": {"O_N": {"stable_charges_in_HSE06": [1, -1], "charge_transition_levels": [{"transition": "(+1/-1)", "above_valence_band_eV": {"HSE06": 5.14, "PBE0": 5.52, "r2SCAN": 4.61, "r2SCAN_in_the_large_cell": 4.62}, "below_conduction_band_in_HSE06_eV": 0.46}], "levels_of_metastable_charges_between": [{"transition": "(+1/0)", "above_valence_band_eV": {"HSE06": 5.31, "PBE0": 5.69, "r2SCAN": 4.69, "r2SCAN_in_the_large_cell": 4.69}, "below_conduction_band_in_HSE06_eV": 0.29}, {"transition": "(0/-1)", "above_valence_band_eV": {"HSE06": 4.97, "PBE0": 5.35, "r2SCAN": 4.53, "r2SCAN_in_the_large_cell": 4.54}, "below_conduction_band_in_HSE06_eV": 0.62}]}, "Sc_Al": {"stable_charges_in_HSE06": [0], "charge_transition_levels": [], "levels_at_or_just_beyond_an_edge_in_HSE06": [{"transition": "(0/-1)", "above_valence_band_eV": {"HSE06": 5.73, "PBE0": 6.12, "r2SCAN": 5.12, "r2SCAN_in_the_large_cell": 5.1}, "below_conduction_band_in_HSE06_eV": -0.14, "below_conduction_band_in_PBE0_eV": 0.21}]}}, "states": [{"method": "HSE06", "charge": 1, "stable_for_fermi_levels_eV": [0.0, 4.81], "net_spin_μB": 0, "structure": "One Sc lies on a 4-fold site of Al, with 3 N at 2.01 to 2.05 Å and 1 O at 2.09 Å. One O lies on a 4-fold site of N, with 3 Al at 1.91 to 1.94 Å and 1 Sc at 2.09 Å. Those two atoms are 2.09 Å apart.", "energy_eV": {"HSE06": -1784.091}, "of_which_Kumagai_Oba_correction_eV": 0.291, "nearest_atoms": ["Sc 0.00 -1.00 0.29", "O 0.00 1.00 -0.29", "Al 1.62 1.76 0.38", "Al -1.62 1.76 0.38", "Al 0.00 0.84 -2.23", "N -1.67 -1.98 -0.25", "N 1.67 -1.98 -0.25", "N 0.00 -1.01 2.35"], "next_state_found": {"method": "HSE06", "higher_by_eV": {"HSE06": 0.13}, "net_spin_μB": 0, "structure": "One O lies on a 4-fold site of N, with 3 Al at 1.93 Å and 1 Sc at 2.13 Å. One Sc lies on a 4-fold site of Al, with 3 N at 2.01 Å and 1 O at 2.13 Å. Those two atoms are 2.13 Å apart."}}, {"method": "HSE06", "charge": 0, "stable_for_fermi_levels_eV": [4.81, 5.15], "net_spin_μB": 1, "structure": "One O lies 0.35 Å from a 4-fold site of N, with 3 Al at 1.84 to 1.96 Å and 1 Sc at 2.14 Å. One Sc lies on a 4-fold site of Al, with 3 N at 2.02 to 2.13 Å and 1 O at 2.14 Å. Those two atoms are 2.14 Å apart. Its largest moments, in μB, are 0.38 on Sc and 0.19 on Al.", "energy_eV": {"HSE06": -1779.278}, "of_which_Kumagai_Oba_correction_eV": 0, "nearest_atoms": ["O -0.92 0.41 -0.38", "Sc 0.92 -0.41 0.38", "Al -2.28 -0.56 0.38", "Al -0.69 0.38 -2.22", "Al -0.55 2.14 0.44", "N 2.65 0.44 -0.26", "N 0.94 -0.54 2.45", "N 0.91 -2.45 -0.22"], "next_state_found": {"method": "HSE06", "higher_by_eV": {"HSE06": 0.18}, "net_spin_μB": 1, "structure": "One Sc lies on a 4-fold site of Al, with 3 N at 2.03 to 2.10 Å and 1 O at 2.29 Å. One O lies on a 4-fold site of N, with 3 Al at 1.88 to 1.90 Å and 1 Sc at 2.29 Å. Those two atoms are 2.29 Å apart. Its largest moments, in μB, are 0.47 on Sc."}}, {"method": "HSE06", "charge": -1, "stable_for_fermi_levels_eV": [5.15, 5.6], "net_spin_μB": 0, "structure": "One O lies between the sites, with 3 Al at 1.78 to 1.95 Å and 1 Sc at 2.06 Å. One Sc lies on a 4-fold site of Al, with 3 N at 2.05 to 2.19 Å and 1 O at 2.06 Å. A 4-fold site of N is empty, 1.07 Å from the O and 1.71 Å from the Sc. Those two atoms are 2.06 Å apart.", "energy_eV": {"HSE06": -1774.123}, "of_which_Kumagai_Oba_correction_eV": 0.107, "nearest_atoms": ["O -0.65 0.38 0.54", "Sc 1.05 -0.61 -0.06", "Al -0.43 2.12 0.26", "Al -2.04 -0.69 0.25", "Al -0.33 0.19 -2.42", "Al -0.45 0.26 2.48", "N 2.83 0.30 -0.54", "N 1.15 -2.61 -0.54", "N 1.16 -0.68 2.12", "N -2.08 -0.75 2.15", "N -0.39 2.18 2.16"], "next_state_found": {"method": "HSE06", "higher_by_eV": {"HSE06": 0.19}, "net_spin_μB": 2, "structure": "One O lies 0.49 Å from a 4-fold site of N, with 3 Al at 1.78 to 1.89 Å and 1 Sc at 2.22 Å. One Sc lies on a 4-fold site of Al, with 3 N at 2.11 to 2.12 Å and 1 O at 2.22 Å. Those two atoms are 2.22 Å apart. Its largest moments, in μB, are 0.67 on Sc, 0.20 on Al, 0.20 on Al and 0.15 on O."}}, {"method": "HSE06", "charge": -2, "stable_for_fermi_levels_eV": null, "net_spin_μB": 1, "structure": "One O lies between the sites, with 3 Al at 1.76 to 2.10 Å and 1 Sc at 2.07 Å. One Sc lies on a 4-fold site of Al, with 1 O at 2.07 Å and 3 N at 2.11 to 2.15 Å. A 4-fold site of N is empty, 1.41 Å from the O and 1.67 Å from the Sc. Those two atoms are 2.07 Å apart. Its largest moments, in μB, are 0.33 on Sc and 0.12 on Al.", "energy_eV": {"HSE06": -1768.477}, "of_which_Kumagai_Oba_correction_eV": 0.618}, {"method": "HSE06", "charge": -3, "stable_for_fermi_levels_eV": null, "net_spin_μB": 0, "structure": "One O lies between the sites, with 3 Al at 1.78 to 1.94 Å, 1 Sc at 2.09 Å and 1 N at 2.31 Å. One Sc lies on a 4-fold site of Al, with 1 O at 2.09 Å and 3 N at 2.14 to 2.17 Å. A 4-fold site of N is empty, 1.54 Å from the O and 1.65 Å from the Sc. Those two atoms are 2.09 Å apart.", "energy_eV": {"HSE06": -1762.656}, "of_which_Kumagai_Oba_correction_eV": 1.498}], "search": {"charges_tried": [-5, -4, -3, -2, -1, 0, 1, 2, 3], "r2SCAN_relaxations_in_the_small_cell": 496, "r2SCAN_relaxations_in_the_main_cell": 52, "HSE06_relaxations": 16}, "host_crystal": {"lattice": "relaxed in r²SCAN", "primitive_cell_Å": ["3.1066 0.0000 0.0000", "-1.5533 2.6904 0.0000", "0.0000 0.0000 4.9785"], "atoms_Å": ["Al 0.0000 1.7936 0.0010", "Al 1.5533 0.8968 2.4902", "N 0.0000 1.7936 1.9008", "N 1.5533 0.8968 4.3900"], "static_permittivity_in_r2SCAN_xx_yy_zz": [7.7, 7.7, 9.1], "supercells": {"small": {"atoms": 72, "nearest_image_Å": 9.6}, "main": {"atoms": 160, "nearest_image_Å": 12.4, "matrix": [[-4, 0, 0], [1, -2, 2], [2, 5, 0]], "k_point": [0.188, 0.145, 0.25]}, "large": {"atoms": 320, "nearest_image_Å": 15.9}}}, "run_times": ["search of many r²SCAN relaxations, four at a time, in the small cell, 12 runs (72 atoms): 426 to 1,228 s each on 16 vCPUs (AMD EPYC).", "r²SCAN relaxation, in the main cell, 59 runs: 26 to 221 s each on 8 vCPUs (AMD EPYC, Intel Xeon).", "HSE06 band edges, in the primitive cell (4 atoms): 8 s on 32 vCPUs (AMD EPYC).", "r²SCAN band edges, in the primitive cell, 2 runs (4 atoms): 6 to 10 s each on 32 vCPUs (AMD EPYC).", "HSE06 relaxation, in the main cell, 17 runs: 5 to 16 s each on one H100.", "r²SCAN relaxation, in the large cell: 29 s on 32 vCPUs (AMD EPYC).", "r²SCAN relaxation, in the large cell, 4 runs: 4 to 7 s each on one H100.", "PBE0 relaxation, in the main cell, 5 runs: 4 to 6 s each on one H100.", "PBE0 band edges, in the primitive cell (4 atoms): 9 s on 32 vCPUs (AMD EPYC)."]}